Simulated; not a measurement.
{"formula": "C3H20Cl2N2O5Pt", "space_group": "P-1", "property": "effective masses", "method": {"name": "r²SCAN+rVV10 without spin–orbit coupling or phonons, as the bare bands' conductivity masses, averaged over each edge's carriers at 300 K", "program": "The DFT code and BoltzTraP2 26.3.1"}, "notes": ["A carrier's mass is the harmonic mean over directions.", "The distance to the next band is the least at one k-point, among the states within 0.1 eV of the edge.", "A density-of-states mass gives the effective density of states at 300 K, and can lie under the conductivity mass where a band isn't parabolic.", "Values are capped at 50 mₑ. A heavier mass is only rough, and the interpolation's noise can make it far too light.", "Coordinates of k are in the reciprocal axes of the conventional cell.", "The remaining notes are on the crystal's structure and ground state.", "In a crystal of molecules, the gap in r²SCAN+rVV10 was typically 35 to 45% narrower than by G₀W₀ in our tests."], "values": {"electron_mass_mₑ": 4.2, "electron_masses_by_direction_mₑ": {"at 3° from a": 1.7, "at 7° from the normal to the ac plane": 8.3, "at 2° from the normal to the ab plane": "over 50"}, "electron_density_of_states_mass_mₑ": 5.6, "effective_density_of_conduction_states_at_300_K_per_cm3": 3.3e+20, "conduction_bottom_at": "zone-boundary point k = (0.5, 0, 0.5)", "distance_to_the_next_conduction_band_eV": 0.01, "hole_mass_mₑ": "over 50", "hole_masses_by_direction_mₑ": {"at 2° from c": "over 50", "along [1−10]": "over 50", "at 23° from [110]": "over 50"}, "hole_density_of_states_mass_mₑ": 17, "effective_density_of_valence_states_at_300_K_per_cm3": 1.8e+21, "valence_top_at": "zone-boundary point k = (0.5, 0, 0)", "distance_to_the_next_valence_band_eV": 0.05}, "structure": {"cell": {"a": 6.285, "b": 7.955, "c": 13.052, "alpha": 79.04, "beta": 77.01, "gamma": 73.5}, "sites": [["N", "2i", 0.1517, 0.3348, 0.1941], ["N", "2i", 0.1607, 0.2841, 0.6053], ["H", "2i", 0.0254, 0.2862, 0.1813], ["H", "2i", 0.0287, 0.1467, 0.0468], ["H", "2i", 0.055, 0.0547, 0.6811], ["H", "2i", 0.1273, 0.7949, 0.4013], ["H", "2i", 0.1332, 0.0715, 0.5402], ["H", "2i", 0.2126, 0.3951, 0.1205], ["H", "2i", 0.1608, 0.3584, 0.5303], ["H", "2i", 0.1934, 0.7028, 0.9327], ["H", "2i", 0.2312, 0.1746, 0.8954], ["H", "2i", 0.2653, 0.1219, 0.3071], ["H", "2i", 0.241, 0.4347, 0.9238], ["H", "2i", 0.3557, 0.4479, 0.3663], ["H", "2i", 0.4676, 0.4159, 0.955], ["H", "2i", 0.3818, 0.0902, 0.1715], ["H", "2i", 0.3588, 0.3848, 0.7751], ["H", "2i", 0.2137, -0.0199, 0.9298], ["H", "2i", 0.4756, 0.2292, 0.2344], ["H", "2i", 0.4061, 0.1247, 0.6928], ["H", "2i", 0.4778, 0.118, 0.5532], ["H", "2i", 0.4868, 0.3061, 0.6046], ["Pt", "2i", -0.0031, 0.4734, 0.7083], ["C", "2i", 0.047, 0.1446, 0.6071], ["C", "2i", 0.3306, 0.1842, 0.2292], ["C", "2i", 0.3982, 0.203, 0.6151], ["O", "2i", 0.1088, 0.8141, 0.8987], ["O", "2i", 0.2104, 0.4234, 0.3961], ["O", "2i", 0.2106, 0.3734, 0.8121], ["O", "2i", 0.3077, 0.4666, 0.9771], ["O", "2i", 0.2455, 0.0778, 0.9545], ["Cl", "2i", 0.2462, 0.6935, 0.1918], ["Cl", "2i", 0.235, 0.6486, 0.6154]], "relaxed_in": "r²SCAN+rVV10", "starting_structure": "a measured one from the Crystallography Open Database"}, "ground_state": {"method": "r²SCAN+rVV10", "program": "dft", "energy_above_hull_meV_per_atom": 150, "magnetic_order": "none"}, "notes_on_the_results": {"notes": ["The conduction band comes within 0.02 eV of its bottom at the zone-boundary point k = (0.5, 0, 0) too.", "Electrons, whose edge lies at the zone-boundary point k = (0.5, 0, 0.5): 1.74 mₑ at 3° from a, 8.26 at 7° from the normal to the ac plane and 87 at 2° from the normal to the ab plane, with a harmonic mean of 4.25. Their band comes within 0.02 eV of that edge at the zone-boundary point k = (0.5, 0, 0), where the gap counts as direct. Their density-of-states mass, with all bands and valleys, is 5.60 mₑ. At the edge's own wavevector, the next band lies 0.03 eV higher. Among the states within 0.1 eV of the edge, that vertical distance falls to about 0.01 eV.", "Holes, whose edge lies at the zone-boundary point k = (0.5, 0, 0): 50 mₑ at 2° from c, 160 along [1−10] and 350 at 23° from [110], with a harmonic mean of 100. Their density-of-states mass, with all bands and valleys, is 17.3 mₑ. At the edge's own wavevector, the next band lies 0.11 eV lower. Among the states within 0.1 eV of the edge, that vertical distance falls to about 0.05 eV."], "on_the_method": {"known_error": "We have no test on crystals of molecules or on bands as narrow as its electrons' and holes', whose masses depend strongly on the functional, and whose real carriers often hop as small polarons."}}, "run_times": {"this_property": ["r²SCAN+rVV10 single point with band energies, 5 runs (66 atoms, 18 k-points): from 7 s (bands at 21 k-points) to 85 s (bands at 320 k-points) on 16 vCPUs, summing to 4.2 min.", "BoltzTraP2, band interpolation and Boltzmann transport (66 atoms, 4 bands, 226 irreducible k-points): 3 s on 4 vCPUs (Intel Xeon).", "Together these used 68 vCPU-minutes."]}}